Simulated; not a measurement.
{"formula": "RbNaB2Br8", "space_group": "R-3", "property": "orbital make-up of the electronic states", "method": {"name": "r²SCAN+rVV10, with Löwdin's projections of the states", "program": "our DFT code", "known_error": "In our tests on 61 crystals, our DFT code and VASP agreed within 0.05 eV on a centre and 1 point on a share nine times in ten, but another choice of orbitals often changes a share by 10 to 60% of itself, and typically moves a centre by 0.1 eV, or by 0.3 for an early metal's d and 0.7 for a metal's p."}, "notes": ["Our DFT code projects the states on free atoms' orbitals, made orthogonal by Löwdin's method, and our own script averages over energy, so counts and shares are approximate.", "A shell's centre is the mean energy of the middle 80% of its filled states, over all its element's atoms, and its marks are the means around their 10% and 90% points. Its count includes its share of the bonds, so a formally empty shell has one too.", "Energies are from the valence-band top, and states are counted down to −17 eV. A shell may have gaps between its marks, so its centre is a mean and needn't be a level. Weight in a distant band can pull a mark far out, and the centre too.", "The shares of the highest filled and the lowest empty state are means over any states that are degenerate with them. Those within 0.3 eV can differ, since a flatter band nearby can outweigh that state.", "These states are calculated without spin–orbit coupling, which would split Br 4p and Rb 4p.", "The remaining notes are on the crystal's structure and ground state.", "The gap of a halide in r²SCAN+rVV10 is typically 25 to 35% too narrow, by our tests."], "caution": "Some of these results are doubtful; see the notes after them.", "structure": {"cell": {"a": 6.442, "c": 28.113}, "sites": [["Rb", "3a", 0, 0, 0], ["Na", "3b", 0, 0, 0.5], ["B", "6c", 0, 0, 0.2534], ["Br", "6c", 0, 0, 0.325], ["Br", "18f", 0.0259, 0.31, 0.7702]], "relaxed_in": "r²SCAN+rVV10", "starting_structure": "a calculated one from the Alexandria database"}, "values": {"filled_shells": {"Rb 4p": {"electrons_per_atom": 6.0, "centre_eV": -9.12, "lower_mark_eV": -9.2, "upper_mark_eV": -9.1}, "B 2p": {"electrons_per_atom": 2.2, "centre_eV": null, "lower_mark_eV": null, "upper_mark_eV": -3.2}, "Br 4p": {"electrons_per_atom": 5.3, "centre_eV": -1.57, "lower_mark_eV": -4.3, "upper_mark_eV": -0.2}}, "shares_within_0.3_eV_of_the_valence_band_top_percent": {"Br 4p": 99, "the rest": 1}, "shares_within_0.3_eV_of_the_conduction_band_bottom_percent": {"Br 4p": 34, "B 2p": 4, "the rest": 63}, "shares_of_the_highest_filled_state_percent": {"Br 4p": 99, "the rest": 1}, "shares_of_the_lowest_empty_state_percent": {"Br 4p": 14, "B 2p": 1, "the rest": 85}}, "ground_state": {"method": "r²SCAN+rVV10", "program": "our DFT code", "energy_above_hull_meV_per_atom": 0, "magnetic_order": "none"}, "notes_on_the_results": {"notes": ["Part of B 2p lies far down, among the s bands, which pull its lower mark down to −14.0 eV, and can pull its centre too, which comes out at −6.24 eV, so neither is given as a value.", "The highest energy at which Rb 4p holds most of the states is −9.06 eV, and the next band begins 2.45 eV above that.", "The rest of the states lies in shells that aren't named, such as most elements' outer s, or in no orbital, as between the atoms. At the conduction-band bottom it is so large that the named shells are a poor description. Most metals' empty p shells aren't projected on, so their neighbours' counts and shares take in part of that weight."]}, "run_times": {"this_property": ["Our DFT code, r²SCAN+rVV10 single point with density of states (12 atoms, 5×5×5 k-mesh, 10×10×10 k-mesh for the density of states): 49 s on 16 vCPUs (Intel Xeon)."]}}